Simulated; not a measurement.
{"formula": "Ta2NbRh", "space_group": "Fm-3m", "property": "optical response and colour of a metal", "method": {"name": "r²SCAN", "program": "dft", "known_error": "In our tests on 21 metals, its reflectance near 633 nm missed the measured one by 4 percentage points in the median, but by 19 to 28 in copper, TiN and AuAl₂, and in an earlier test by 38 in VN."}, "notes": ["The spectrum is that of independent particles, without local fields or spin–orbit coupling. The free electrons' damping isn't calculated, but taken as 0.1 eV. The transitions between bands are smeared by 0.1 eV, and their lifetimes, which would smooth peaks and dips, are left out.", "A reflectance is a flat surface's at normal incidence, and the colour is that of its mirror reflection in daylight. They and ε are means over polarisations. The film is free-standing and has that mean ε, and the sunlight is AM1.5G. The sphere is far smaller than the wavelength, and a value for a range is a mean over photon energy. The dip is the lowest clear local minimum from 390 to 750 nm, and its place is only rough.", "The lowest plasmon is taken as the first energy at which ε₁ rises through zero with an ε₂ under 2, or under 5 if that zero is sharp. The strongest peak of energy loss can lie far higher. Over 8 eV ε₁ often grazes zero, so the plasmon can be many eV wide, and another zero could have counted. Its energy hasn't been tested against measurement."], "values": {"unscreened_plasma_energy_of_free_electrons_eV": 3.92, "lowest_plasmon_eV": 11.23, "interband_onset_eV": null, "reflectance_percent": {"450 nm": 66, "550 nm": 69, "633 nm": 66, "650 nm": 63}, "permittivity_at_633_nm": {"ε1": 17, "ε2": 55}, "dip_in_reflectance": {"wavelength_nm": 700, "reflectance_percent": 57}, "interband_ε2": {"0.5 eV": 48, "0.75 eV": 51, "1 eV": 70, "1.25 eV": 77, "1.5 eV": 39, "2 eV": 59, "3 eV": 19, "5 eV": 14}, "colour_CIELAB": {"L*": 87, "a*": -3, "b*": 2, "C*": 3}, "sunlight_absorbed_by_an_opaque_piece_percent": 33, "daylight_through_a_10_nm_film_percent": 8, "absorption_of_a_small_sphere_in_water_um2_per_um3": {"400 to 700 nm": 8.1, "700 to 1350 nm": 2.8}, "mean_interband_ε2_from_800_to_2500_nm": 60}, "structure": {"cell": {"a": 6.432}, "sites": [["Ta", "8c", 0.25, 0.25, 0.25], ["Nb", "4a", 0, 0, 0], ["Rh", "4b", 0.5, 0.5, 0.5]], "relaxed_in": "r²SCAN", "starting_structure": "a calculated one from the Open Quantum Materials Database"}, "ground_state": {"method": "r²SCAN", "program": "dft", "energy_above_hull_meV_per_atom": 56, "magnetic_order": "none"}, "notes_on_the_results": {"notes": ["The mean ε₁ first rises through zero at 0.46 eV, but with an ε₂ of 62 that is too damped to count as a plasmon. The lowest zero that is sharp, or has little loss, is the plasmon at 11.23 eV.", "Up to 8 eV, the mean ε₂ of the transitions between bands has local peaks of 85 at 1.2 eV and 59 at 2.0 eV. It is already over 1 at 0.3 eV, the lowest energy that is looked at, so no onset is given. A clear window, in which it stays under 1 just above the plasmon, is looked for only where the plasmon lies under 5 eV.", "Between 0.5 and 5 eV, a small sphere of it in water absorbs with its most prominent peak at 1.65 eV, where its cross-section for each volume is 5.3 μm² per μm³ and ε is 3.8 + 31i. By 5 eV that cross-section has risen further, to 39. The sphere's plasmon needs ε₁ near −3.5 and a small ε₂.", "The remaining notes are on the crystal's structure and ground state.", "Another structure of this formula, one from OQMD in space group Ama2, lies 56 meV per atom below the crystal."]}, "run_times": {"this_property": ["r²SCAN single point with independent-particle optics (4 atoms, 1,024 k-points, 71 bands, k·p interpolation between the k-points): 44 s on 4 vCPUs (Intel Xeon)."]}}